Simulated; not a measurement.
{"subject": "SnO₂ with Sb on 3.12% of the Sn sites (8.6×10²⁰ cm⁻³)", "series": ["Dopants on 3.12% of the Sn sites of SnO₂ (8.6×10²⁰ cm⁻³)", "Sb on Sn in SnO₂"], "host": {"name": "SnO₂", "space_group": "P4_2/mnm", "conventional_vectors_ang": {"a": [4.759, 0.0, 0.0], "b": [0.0, 4.759, 0.0], "c": [0.0, 0.0, 3.201]}, "about": "Its lattice was relaxed beforehand in our DFT code, with r²SCAN.", "conduction_edge_at": "Γ", "valence_edge_at": "Γ"}, "cell": {"about": "One neutral dopant in a periodic cell with the undoped lattice, so the dopants form an ordered array, all of them substitutional, with no pairs, clusters or compensating defects. It doesn't show whether so much can be dissolved, or how much of it would be active in a real sample. In particular, one neutral dopant can't form a negative DX centre by taking another's electron.", "formula": "Sn31O64Sb", "nearest_dopants_apart_ang": 11.5, "vectors_ang": [[9.519, 0.0, 6.402], [0.0, 9.519, 6.402], [-9.519, 0.0, 6.402]]}, "structure": {"method": "r²SCAN in VASP 6.6.1 (our patched build), on a k-mesh of 3×3×3, through Γ, with our own optimiser. PBEsol first relaxed 6 starts with no symmetry in a cell of 72 atoms: the dopant on its site, with its neighbours moved out or in, with a bond broken in either of two ways, and shaken. r²SCAN then relaxed the lowest few there, each with the symmetry that it nearly had, and the best once more with no symmetry and a bond stretched. The lowest, and up to three others that might be lower at this concentration, were then relaxed in this cell. A form with less symmetry is taken only if it's lower by about 0.03 eV. In r²SCAN, a dopant whose valence differs from the replaced atom's began with a moment, and unless one is given lost it, or was lower without it. A hybrid's own relaxation, which wasn't run, might trap a carrier that this leaves free.", "site": "Sn site, beside 6 O", "point_group": "mmm", "keeps_the_site's_symmetry": true, "dopant's_move_ang": 0.0, "bonds_ang": ["O 2.002", "O 2.002", "O 2.007", "O 2.007", "O 2.007", "O 2.007"], "the_replaced_atom's_bonds_ang": ["O 2.058", "O 2.058", "O 2.067", "O 2.067", "O 2.067", "O 2.067"], "atoms_near_the_dopant_ang": ["Sb 0.000 0.000 0.000", "O 1.416 1.416 0.000", "O -1.416 -1.416 0.000", "O 0.908 -0.908 -1.543", "O 0.908 -0.908 1.543", "O -0.908 0.908 -1.543", "O -0.908 0.908 1.543", "Sn 0.000 0.000 3.211", "Sn 0.000 0.000 -3.211", "O 1.450 -3.303 0.000", "O 3.303 -1.450 0.000", "O -3.303 1.450 0.000", "O -1.450 3.303 0.000", "Sn 2.383 2.383 1.610", "Sn -2.383 -2.383 1.610", "Sn 2.383 2.383 -1.610", "Sn -2.383 -2.383 -1.610", "Sn 2.392 -2.392 -1.594", "Sn 2.392 -2.392 1.594", "Sn -2.392 2.392 -1.594", "Sn -2.392 2.392 1.594", "O 1.448 1.448 3.194", "O -1.448 -1.448 3.194", "O 1.448 1.448 -3.194", "O -1.448 -1.448 -3.194"]}, "lattice_strain": {"method": "r²SCAN in VASP 6.6.1 (our patched build): the doped cell's stress, less the undoped cell's and corrected for the plane waves' cutoff and the forces left on its atoms, over the host's stiffness. This is the strain that would free the cell, to first order, averaged over the dopant's orientations. It includes the free carriers' own effect. The bands below are at the undoped lattice, and the gap's further change is the undoped host's under this strain, in r²SCAN.", "known_error": "Against measured lattices, for 17 dopants in Si, Ge, diamond, GaAs, GaSb and two oxides, the median error in the strain over the dopants' density was 0.25 Å³, or 9%, with every sign right, which passed our check. In those oxides, Nb's in SrTiO₃ was 1% too large, and Sn's in In₂O₃ 37% too small. It has no layered host.", "mean_linear_strain_percent": 0.139, "by_axis_percent": {"across c": 0.117, "along c": 0.184}, "linear_strain_over_the_dopants'_density_ang3": 1.62, "gap's_further_change_eV": -0.05}, "bands": {"method": "Each method is a self-consistent run in VASP 6.6.1 (our patched build) on the structure above, with a Gaussian smearing of 0.08 eV and no spin–orbit coupling. Our own script unfolds its orbitals by projecting them on the host's Bloch states. A doped cell's band edge is where most of the weight of the host's edge state has gone, so the dopant's own states may lie in the gap beyond it. Where the dopant splits degenerate states, an edge or valley is the mean of those that fold onto one k-point of the cell. Changes are from the same cell with no dopant, and an edge's own shift is against the mean potential at the cores of the host's atoms beyond the dopant's neighbours. A share on an atom is that of the weight within all the atoms' spheres. Carriers count as free where over half of their orbital (or 35%, if that gives a whole number of them) lies on the host's few states nearest the edge, or nearly all on its nearest dozen, and the edge itself holds some. Two filled orbitals that share one such state evenly count as one. The plane waves reach 430 eV, with the PAW files O_GW, Sb_GW and Sn_d. The undoped host's Fermi surface for that many carriers comes from fine k-meshes of its primitive cell, in the same method, at 0 K, and gives the rigid bands' values. The unfolded band's shift and slope at one pair of k-points then give the values with the dopant, and those with the same carriers in a uniform background in its place. Those points lie away from the array's Bragg planes, on HSE06's surface for the nearest of 0.5, 1, 2 or 3 carriers in the cell. An ordered array also slows an orbital just by mixing in the host's states that it folds nearby, as a random alloy wouldn't. So the slope is divided by that which the same mixture of up to 14 of the nearest would have in the rigid bands. The Fermi level and the edges keep the array's repulsion between those states, except among nearly level ones, whose mean is taken. The optical mass is ne²/ε₀ωp², with ωp unscreened, so a measured plasma edge lies lower by about √ε∞. It has no enhancement by phonons. None of these functionals has the carriers' dynamical screening, which narrows a real doped crystal's gap, and only the hybrid has part of their exchange. The absorption edge is the lowest vertical transition that the carriers don't block, whether or not it's allowed, with no excitons or band tails. The band that holds no carriers is taken to shift as its edge does. The array folds host states near the conduction edge onto each other, and the dopant's self-consistent potential mixes them. The scattering potential is the root-mean-square matrix element between those that first become nearly level, about 1.28 eV from the edge and 0.66 Å⁻¹ apart, times the cell's volume. Where a second band is nearly level at the same wavevector, the mean includes the element with it too, which may be zero by symmetry. In the Born approximation the rate of scattering between them goes as its square. It isn't a mobility, and says nothing of scattering between other states. It's left out where the dopant mixes them strongly with further levels.", "known_error": "The masses missed our check against measured plasma energies: for 10 pairs of host and dopant, HSE06's median error was 32%, and the meta-GGAs' 19 to 34%. In HSE06, Mo in In₂O₃ got no mass, and counts as a miss. P in Ge was within 1%, Sn in In₂O₃ about 10% too light, C in GaAs 45% too heavy, and Nb in SrTiO₃ 65% too light. Two labs' masses for Al in ZnO themselves differ by a factor of 1.8. The rise of the absorption edge, or of the Fermi level over the valence edge, missed our check: for 10 donors in oxides and GaN, HSE06's was always above the measured one, by a median of 0.24 eV, or 82%, and the meta-GGAs' by 0.23 to 0.29 eV. It had the right order in 39 of the 41 pairs of one lab's samples that differ by over 0.05 eV. The gap's narrowing by carriers missed our check: for Si in β-Ga₂O₃ and Zn in GaAs, HSE06 gave only about 12% of that inferred from measurements, and the meta-GGAs about 5%. In our tests on F in ZnO and Al in Si, a cutoff of 620 eV with finer grids moved the meta-GGAs' change of gap, Fermi level and mass by at most 1%. For Al in 54 atoms of Si, a finer k-mesh moved HSE06's by 3%, 1% and under 1%. The array's shape matters. For 147 dopants in two shapes of cell, scaled to one concentration, r²SCAN's change of gap differed by a median of 0.012 eV (28% of it), and for one in ten by over 0.04 eV, or more than its own size. Between two shapes of cell, for 120 donors and acceptors in r²SCAN, the dopant's effect on the Fermi level differed by a median of 0.006 eV (2% of its depth), and for one in ten by over 0.04 eV (9%). Its effect on the mass differed by under 4% of the mass for nine in ten.", "HSE06, a screened hybrid": {"k_mesh": "2×2×2, shifted off Γ", "spin": "It was run without spin.", "outcome": "Each dopant gives 1 free electron to the host's conduction band, or 8.6×10²⁰ cm⁻³.", "undoped_gap_eV": 2.827, "gap_change_eV": -0.191, "conduction_edge": {"shift_eV": -0.225, "weight_kept_percent": 98, "on_the_dopant_percent": 4.1}, "valence_edge": {"shift_eV": -0.034, "weight_kept_percent": 98, "on_the_dopant_percent": 0.0}, "free_electrons": {"with_the_dopant": {"fermi_level_above_the_conduction_edge_eV": 1.143, "fermi_level_above_the_valence_edge_eV": 3.779, "absorption_edge's_rise_eV": 1.116, "optical_mass_in_electron_masses": 0.354, "unscreened_plasma_energy_eV": 1.83}, "undoped_in_a_uniform_background": {"gap_change_eV": -0.086, "fermi_level_above_the_conduction_edge_eV": 1.159, "absorption_edge's_rise_eV": 1.236, "optical_mass_in_electron_masses": 0.353, "unscreened_plasma_energy_eV": 1.83}, "undoped_with_rigid_bands": {"fermi_level_above_the_conduction_edge_eV": 1.13, "absorption_edge's_rise_eV": 1.293, "optical_mass_in_electron_masses": 0.361, "optical_mass_by_axis": {"across c": 0.388, "along c": 0.316}, "unscreened_plasma_energy_eV": 1.82, "states_at_the_fermi_level_per_eV_cm3": 1.4e+21}}, "band_at_the_fermi_surface": {"slope_over_the_undoped_band's": 1.02, "with_only_the_seven_nearest_put_down_to_the_array": 1.01, "with_the_array's_own_slowing": 0.98, "weight_kept_percent": 95, "on_the_dopant_percent": 5.8, "mostly_in_its_shell": "s", "on_the_replaced_atom_when_undoped_percent": 1.8}, "scattering_potential_for_electrons_eV_ang3": 120.0}, "r²SCAN, a meta-GGA": {"k_mesh": "3×3×3, through Γ", "spin": "It was run without spin.", "outcome": "Each dopant gives 1 free electron to the host's conduction band, or 8.6×10²⁰ cm⁻³.", "undoped_gap_eV": 1.787, "gap_change_eV": -0.108, "conduction_edge": {"shift_eV": -0.141, "weight_kept_percent": 98, "on_the_dopant_percent": 4.2}, "valence_edge": {"shift_eV": -0.034, "weight_kept_percent": 98, "on_the_dopant_percent": 0.0}, "free_electrons": {"with_the_dopant": {"fermi_level_above_the_conduction_edge_eV": 1.102, "fermi_level_above_the_valence_edge_eV": 2.781, "absorption_edge's_rise_eV": 1.157, "optical_mass_in_electron_masses": 0.378, "unscreened_plasma_energy_eV": 1.77}, "undoped_in_a_uniform_background": {"gap_change_eV": -0.005, "fermi_level_above_the_conduction_edge_eV": 1.117, "absorption_edge's_rise_eV": 1.275, "optical_mass_in_electron_masses": 0.376, "unscreened_plasma_energy_eV": 1.78}, "undoped_with_rigid_bands": {"fermi_level_above_the_conduction_edge_eV": 1.115, "absorption_edge's_rise_eV": 1.277, "optical_mass_in_electron_masses": 0.377, "optical_mass_by_axis": {"across c": 0.404, "along c": 0.332}, "unscreened_plasma_energy_eV": 1.78, "states_at_the_fermi_level_per_eV_cm3": 1.5e+21}, "rigid_bands'_change_with_spin_orbit_coupling": {"fermi_level's_depth_eV": -0.001, "optical_mass_percent": 0}}, "band_at_the_fermi_surface": {"slope_over_the_undoped_band's": 1.0, "with_only_the_seven_nearest_put_down_to_the_array": 0.99, "with_the_array's_own_slowing": 0.96, "weight_kept_percent": 94, "on_the_dopant_percent": 5.9, "mostly_in_its_shell": "s", "on_the_replaced_atom_when_undoped_percent": 1.7}, "scattering_potential_for_electrons_eV_ang3": 110.0}, "TASK, a meta-GGA made for band gaps": {"k_mesh": "3×3×3, through Γ", "spin": "It was run without spin.", "outcome": "Each dopant gives 1 free electron to the host's conduction band, or 8.6×10²⁰ cm⁻³.", "undoped_gap_eV": 2.652, "gap_change_eV": -0.14, "conduction_edge": {"shift_eV": -0.175, "weight_kept_percent": 97, "on_the_dopant_percent": 5.1}, "valence_edge": {"shift_eV": -0.035, "weight_kept_percent": 98, "on_the_dopant_percent": 0.0}, "free_electrons": {"with_the_dopant": {"fermi_level_above_the_conduction_edge_eV": 1.01, "fermi_level_above_the_valence_edge_eV": 3.522, "absorption_edge's_rise_eV": 1.034, "optical_mass_in_electron_masses": 0.39, "unscreened_plasma_energy_eV": 1.75}, "undoped_in_a_uniform_background": {"gap_change_eV": -0.013, "fermi_level_above_the_conduction_edge_eV": 1.04, "absorption_edge's_rise_eV": 1.191, "optical_mass_in_electron_masses": 0.386, "unscreened_plasma_energy_eV": 1.75}, "undoped_with_rigid_bands": {"fermi_level_above_the_conduction_edge_eV": 1.036, "absorption_edge's_rise_eV": 1.2, "optical_mass_in_electron_masses": 0.388, "optical_mass_by_axis": {"across c": 0.414, "along c": 0.343}, "unscreened_plasma_energy_eV": 1.75, "states_at_the_fermi_level_per_eV_cm3": 1.5e+21}}, "band_at_the_fermi_surface": {"slope_over_the_undoped_band's": 0.99, "with_only_the_seven_nearest_put_down_to_the_array": 0.98, "with_the_array's_own_slowing": 0.93, "weight_kept_percent": 91, "on_the_dopant_percent": 8.1, "mostly_in_its_shell": "s", "on_the_replaced_atom_when_undoped_percent": 1.7}, "scattering_potential_for_electrons_eV_ang3": 140.0}, "LAK, a meta-GGA made for gaps and bonding": {"k_mesh": "3×3×3, through Γ", "spin": "It was run without spin.", "outcome": "Each dopant gives 1 free electron to the host's conduction band, or 8.6×10²⁰ cm⁻³.", "undoped_gap_eV": 2.192, "gap_change_eV": -0.111, "conduction_edge": {"shift_eV": -0.145, "weight_kept_percent": 98, "on_the_dopant_percent": 4.4}, "valence_edge": {"shift_eV": -0.034, "weight_kept_percent": 98, "on_the_dopant_percent": 0.0}, "free_electrons": {"with_the_dopant": {"fermi_level_above_the_conduction_edge_eV": 1.058, "fermi_level_above_the_valence_edge_eV": 3.138, "absorption_edge's_rise_eV": 1.109, "optical_mass_in_electron_masses": 0.382, "unscreened_plasma_energy_eV": 1.76}, "undoped_in_a_uniform_background": {"gap_change_eV": -0.001, "fermi_level_above_the_conduction_edge_eV": 1.076, "absorption_edge's_rise_eV": 1.238, "optical_mass_in_electron_masses": 0.381, "unscreened_plasma_energy_eV": 1.77}, "undoped_with_rigid_bands": {"fermi_level_above_the_conduction_edge_eV": 1.074, "absorption_edge's_rise_eV": 1.237, "optical_mass_in_electron_masses": 0.381, "optical_mass_by_axis": {"across c": 0.409, "along c": 0.335}, "unscreened_plasma_energy_eV": 1.77, "states_at_the_fermi_level_per_eV_cm3": 1.5e+21}}, "band_at_the_fermi_surface": {"slope_over_the_undoped_band's": 1.0, "with_only_the_seven_nearest_put_down_to_the_array": 0.99, "with_the_array's_own_slowing": 0.95, "weight_kept_percent": 94, "on_the_dopant_percent": 6.4, "mostly_in_its_shell": "s", "on_the_replaced_atom_when_undoped_percent": 1.8}, "scattering_potential_for_electrons_eV_ang3": 120.0}, "agreement": "The methods agree on the number of free carriers. At the undoped lattice the gap narrows in HSE06, r²SCAN, TASK and LAK. Against the rigid bands', the optical mass changes by no more than 8% in HSE06, r²SCAN, TASK and LAK."}, "run_times": ["PBEsol relaxation of a doped cell in VASP, 6 runs (72 atoms): 253 to 942 s each on 8 vCPUs (AMD EPYC, Intel Xeon).", "r²SCAN relaxation of a doped cell in VASP, 5 runs (72 to 96 atoms): 895 to 2,703 s each on 32 vCPUs (AMD EPYC).", "r²SCAN bands of the doped cell in VASP (96 atoms): 696 s on 32 vCPUs (AMD EPYC).", "r²SCAN bands of the undoped cell in VASP (96 atoms): 685 s on 32 vCPUs (AMD EPYC).", "r²SCAN bands of the undoped cell with carriers in a uniform background in VASP (96 atoms): 680 s on 32 vCPUs (AMD EPYC).", "TASK bands of the doped cell in VASP (96 atoms): 829 s on 32 vCPUs (AMD EPYC).", "TASK bands of the undoped cell in VASP (96 atoms): 937 s on 32 vCPUs (AMD EPYC).", "TASK bands of the undoped cell with carriers in a uniform background in VASP (96 atoms): 895 s on 32 vCPUs (Intel Xeon).", "LAK bands of the doped cell in VASP (96 atoms): 866 s on 32 vCPUs (AMD EPYC).", "LAK bands of the undoped cell in VASP (96 atoms): 694 s on 32 vCPUs (AMD EPYC).", "LAK bands of the undoped cell with carriers in a uniform background in VASP (96 atoms): 909 s on 32 vCPUs (AMD EPYC).", "HSE06 bands of the doped cell in VASP (96 atoms): 21,140 s on 32 vCPUs (Intel Xeon).", "HSE06 bands of the undoped cell in VASP (96 atoms): 11,004 s on 32 vCPUs (AMD EPYC).", "HSE06 bands of the undoped cell with carriers in a uniform background in VASP (96 atoms): 12,843 s on 32 vCPUs (AMD EPYC).", "r²SCAN stress of the doped cell in VASP (96 atoms): 710 s on 32 vCPUs (Intel Xeon).", "r²SCAN stress of the undoped cell in VASP (96 atoms): 1,261 s on 32 vCPUs (AMD EPYC)."]}